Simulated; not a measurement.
{"formula": "Cs2ScInTe4", "space_group": "Fddd", "property": "Bader charges", "method": {"name": "r²SCAN+rVV10, with Bader's analysis of the density", "program": "our DFT code", "known_error": "In our tests on over 100 crystals, our DFT code's and VASP's mean charges of an element differed by 0.01 e in the median, and by about 0.3 e at most, in perchlorates, where our DFT code's match a calculation with all the electrons."}, "notes": ["A Bader charge is not an oxidation state: in a salt it's usually smaller, and in an alloy it also counts how the atoms share the space.", "Our own script averages the atoms' charges, and gives any maximum of the density on a bond between two like atoms of a non-metal or metalloid to those atoms.", "The values leave out spin–orbit coupling.", "The remaining notes are on the crystal's structure and ground state.", "The gap in r²SCAN+rVV10 is typically 20 to 30% too narrow, by our tests."], "structure": {"origin_choice": 2, "cell": {"a": 6.712, "b": 15.181, "c": 27.211}, "sites": [["Cs", "16g", 0.125, 0.125, 0.3053], ["Sc", "8a", 0.125, 0.125, 0.125], ["In", "8b", 0.125, 0.125, 0.625], ["Te", "32h", 0.1224, 0.2697, 0.4319]], "relaxed_in": "r²SCAN+rVV10", "starting_structure": "a calculated one from the Alexandria database"}, "values": {"mean_charges_e": {"Cs": 0.8, "Sc": 1.62, "In": 0.74, "Te": -0.99}, "mean_basin_volumes_Å3": {"Cs": 42.6, "Sc": 13.1, "In": 23.8, "Te": 55.4}}, "ground_state": {"method": "r²SCAN+rVV10", "program": "our DFT code", "energy_above_hull_meV_per_atom": 67, "magnetic_order": "none"}, "run_times": {"this_property": ["Our DFT code, r²SCAN+rVV10 single point with Bader charges (16 atoms, 81 k-points): 30 s on 16 vCPUs (Intel Xeon)."]}}